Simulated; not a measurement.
{"formula": "Sr2ZnTaO6", "space_group": "P2_1/c", "property": "magnetic ground state among collinear orders", "method": {"name": "r²SCAN", "program": "dft", "known_error": "On oxides and halides that come out as metals without a U in our tests, it told rightly whether a magnet has a net moment or is an antiferromagnet in 25 of 44, and gave moments to 32 of 38 that have no magnetic order. Its competing phases and elements may have used any of our builds. Put on one zero, their energies agreed within 0.13 meV per atom in nine of ten, but about one magnetic run in fifty ended in another state."}, "notes": ["The moments are spins alone, and a site's is that within a sphere whose radius is about 0.4 of its atom's shortest bond.", "A label such as O1 counts that element's sites, in the structure's order.", "The values with spin–orbit coupling rest on a further run, with no atom moved and the spins started along c. All the others leave it out.", "r²SCAN can give a metal moments that are too large, or that the real one lacks, and can choose the wrong order."], "caution": "Some of these results are doubtful; see the notes after them.", "structure": {"cell": {"a": 5.648, "b": 5.616, "c": 9.748, "beta": 125.39}, "sites": [["Sr", "4e", 0.2468, 0.0138, 0.7493], ["Zn", "2a", 0, 0, 0], ["Ta", "2d", 0.5, 0, 0.5], ["O", "4e", 0.209, 0.2261, 0.4741], ["O", "4e", 0.2486, 0.7339, 0.4738], ["O", "4e", 0.3044, 0.005, 0.2542]], "relaxed_in": "r²SCAN", "starting_structure": "a calculated one from the Alexandria database"}, "values": {"magnetic_order": "ferromagnetic", "kind_of_order_is_decided_in_this_method": true, "net_moment_μB_per_formula_unit": 1.0, "magnetisation_T": 0.092, "site_moments_μB": {"Zn": 0.14, "O1": 0.14, "O2": 0.15, "O3": 0.15}, "spin_polarisation_at_fermi_level_percent": -88, "whole_band_gap_of_the_insulating_spin_eV": 4.98, "with_spin_orbit": {"net_spin_moment_μB_per_formula_unit": 0.98}, "without_it_on_the_same_k_points": {"net_spin_moment_μB_per_formula_unit": 1.0}, "list_of_orders": [{"order": "parallel spins", "energy_meV_per_magnetic_atom": 0}, {"order": "no moments", "energy_meV_per_magnetic_atom": 29}]}, "ground_state": {"method": "r²SCAN", "program": "dft", "energy_above_hull_meV_per_atom": 69}, "notes_on_the_results": {"notes": ["By their coarse meshes of k-points, the list's energies can be several meV off.", "The polarisation is averaged over about 0.1 eV, and is negative since it favours the minority spin.", "This is the lowest state found from seven collinear starts. The list's distances and energies, per Zn, are from rougher runs with fewer k-points, on the structure relaxed from parallel spins. With the two compared states relaxed and with the full k-points, the best other state lies 23 meV per Zn higher.", "It is a half-metal, with its gap in the majority spin. The polarisation's average reaches an edge of that gap, so the polarisation isn't a half-metal's 100% in the other spin, and the crystal may only be near one. The crystal's carriers and moments are those of holes in its anions' p bands. A functional without exact exchange spreads such holes too far, and so can a hybrid on the same symmetric structure. A real crystal would probably trap them, on single anions or in bonds between two, and not be a magnetic metal."]}}